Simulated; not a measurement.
{"formula": "Al2SiO5", "space_group": "Pnnm", "property": "point defect", "of": {"defect": "interstitial H"}, "method": {"name": "DD-RSH-CAM supercell at one k-point, with the atoms held where r²SCAN left them after a search in PBEsol, and corrected for its size", "program": "VASP 6.6.1, with our DFT code for the band gap and the permittivities, and pydefect 0.10.1 for the correction", "known_error": "Hydrogen's levels were 0.13 eV from measured ones on average in eight semiconductors, though in wide gaps it came out deep where a shallow state is also seen."}, "notes": ["Charges from +1 to −1 were calculated, in a supercell of 64 atoms whose images lie 9.6 Å apart. There, at one mean-value k-point, away from Γ, VASP relaxed eleven defect structures with PBEsol, and then, with r²SCAN, the best at each charge that the defect held. A relaxation stops, often at its first step in the second functional, once it is predicted to gain under 4 meV more in the first or 8 meV in the second, and that gain is counted. One that runs out of steps may have up to 50 meV left. The size correction (after Kumagai and Oba) uses a static permittivity of 5.4 to 8.6 by axis.", "Only its likeliest places were calculated, so a lower one may have been missed. Only the nearest neighbours are listed, so longer bonds may be left out.", "In our tests on nine oxides of Zn, Cd or main-group metals, DD-RSH-CAM's gap was always wider than the measured one, by 0.7 eV on average. So this gap may be too wide, and levels may lie nearer one edge or both than is given.", "The remaining notes are on the crystal's structure and ground state.", "The gap in r²SCAN is typically 20 to 30% too narrow, by our tests."], "caution": "Some of these results are doubtful; see the notes after them.", "values": {"host_band_gap_eV": 9.4, "stable_charges": [1, -1], "transition_levels": [{"charges": "+1/-1", "above_valence_band_eV": 6.39, "below_conduction_band_eV": 3.0}]}, "structure": {"cell": {"a": 7.791, "b": 7.897, "c": 5.558}, "sites": [["Al", "4e", 0, 0, 0.2418], ["Al", "4g", 0.1297, 0.3612, 0], ["Si", "4g", 0.2462, 0.7484, 0], ["O", "4g", 0.0773, 0.1371, 0], ["O", "4g", 0.1029, 0.5999, 0], ["O", "4g", 0.4247, 0.6376, 0], ["O", "8h", 0.2298, 0.8666, 0.2396]], "relaxed_in": "r²SCAN", "starting_structure": "a measured one from the Crystallography Open Database"}, "ground_state": {"method": "r²SCAN", "program": "our DFT code", "energy_above_hull_meV_per_atom": 0, "magnetic_order": "none"}, "notes_on_the_results": {"notes": ["VASP then ran DD-RSH-CAM on three of the defect's structures and on the perfect cell, with the atoms held. Those are the states that were stable in r²SCAN or might become so, and the hybrid hasn't tested any other charge. The valence-band top is the perfect cell's highest level, moved by r²SCAN's step from its k-point to the true top, and the gap of 9.4 eV is DD-RSH-CAM's by our DFT code. DD-RSH-CAM's share of exact exchange falls from 100% at short range to 38% at long range, which is the inverse of the crystal's electronic permittivity, and is half way between at 0.3 Å.", "As the Fermi level rises through the gap, the defect's charge goes from +1 to −1. (+1/−1) lies 6.39 eV above the valence-band top and 3.00 eV below the conduction-band bottom. It takes more than one electron at once (negative U), and there the charge 0 lies 0.87 eV higher.", "Counting from the valence-band top, the study from r²SCAN's energies, in HSE06's gap of 6.8 eV, has (+1/−1) at 4.47 eV. That puts (+1/−1) 2.36 eV below HSE06's conduction-band bottom.", "At a charge of +1, it has 1 O at 0.99 Å. At a charge of −1, it has 1 Si at 1.57 Å.", "Another form of this crystal is 2 meV per atom lower, so this one may be unstable to a distortion that this supercell can't hold."]}, "run_times": {"this_property": ["Our DFT code, r²SCAN DFPT permittivity and Born charges with their ground state (32 atoms, 24 k-points, further k-points of its own for the field's response): 13 s on 16 vCPUs (AMD EPYC).", "Our DFT code, RPA@r²SCAN dielectric matrix at one q-point with its ground state (32 atoms, 2 k-points, 1,427 empty bands, 150 eV screening cutoff): 48 s on 16 vCPUs (AMD EPYC).", "Our DFT code, DD-RSH-CAM single point (32 atoms, 16 k-points): 78 s on 16 vCPUs (AMD EPYC).", "Our DFT code, r²SCAN single point (32 atoms, 24 k-points): 11 s on 4 vCPUs (AMD EPYC).", "Our DFT code, HSE06 single point (32 atoms, 16 k-points): 43 s on 16 vCPUs (AMD EPYC).", "Our DFT code, r²SCAN single point with band energies (32 atoms, 54 k-points, bands at 4 k-points): 16 s on 4 vCPUs (AMD EPYC).", "Our DFT code, r²SCAN DFPT Γ-point phonons, permittivity and Born charges with their ground state (32 atoms, 24 k-points, further k-points of its own for the field's response): 50 s on 16 vCPUs (AMD EPYC).", "pydefect, finite-size charge corrections, 13 runs: 1 to 3 s each on 4 vCPUs (AMD EPYC), summing to 28 s.", "Its runs, timed or not, include those on the perfect crystal, and the semilocal search for the defect's structures."]}}